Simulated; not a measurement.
{"formula": "AuAsSe", "space_group": "P2_1/c", "property": "Mössbauer parameters", "of": {"nucleus": "197Au"}, "method": {"name": "r²SCAN+rVV10", "program": "dft", "known_error": "Those of linear gold(I) were 11 to 38% too small, and those of square-planar gold(III) up to 1.9 mm/s off, most of all where the measured one is near zero."}, "notes": ["Spin–orbit coupling is left out, which can move the gradients at and beside Au. In our tests it moved some heavy elements' by next to nothing, and Bi's in Bi₂Se₃ by over half.", "The line was fitted to shifts from −1.47 to +2.45 mm/s, so one outside that range may be further off.", "The remaining notes are on the crystal's structure and ground state.", "The crystal lies 21 meV per atom above another structure of this formula, one from our own calculations in space group Pbca."], "caution": "The crystal's structure or ground state is in some doubt; see the notes after the results.", "structure": {"cell": {"a": 5.953, "b": 5.761, "c": 8.699, "beta": 109.8}, "sites": [["Au", "4e", 0.241, 0.0111, 0.2474], ["As", "4e", 0.1863, 0.0969, 0.8501], ["Se", "4e", 0.312, 0.608, 0.1516]], "relaxed_in": "r²SCAN+rVV10", "starting_structure": "a calculated one from the Alexandria database"}, "values": {"sites": {"Au": {"isomer_shift_mm_per_s": null, "quadrupole_splitting_mm_per_s": 3.07, "Vzz_1e21_V_per_m2": 28.7, "asymmetry": 0.2, "Vzz_axis": "at 90° to its shortest bond (to As)"}}}, "ground_state": {"method": "r²SCAN+rVV10", "program": "dft", "energy_above_hull_meV_per_atom": 21, "magnetic_order": "none"}, "notes_on_the_results": {"notes": ["The parameters are for atoms at rest. Velocities are for the γ ray of 77.3 keV. The splitting has the sign of eQVzz, for the ground level's tabulated quadrupole moment Q of +547 mb (Stone, IAEA, INDC(NDS)-0833, 2021).", "At Au the isomer shift comes out as +2.96 mm/s.", "By Löwdin's projections in the DFT code, Au's d orbitals hold 9.50 electrons, and dxy + dx²−y² − (dxz + dyz)/2 − dz² is −0.31, with z along the axis of Vzz. These counts move charge from anions to cations, so they compare only between sites with like neighbours, and to about 0.03 electron. A positive imbalance makes Vzz more positive, but uneven p orbitals, which aren't counted, often outweigh it.", "The isomer shift is against a source in Pt, from the density at the nucleus by a straight line that is fitted to the measured shifts of 12 sites. It misses those by nearly a fifth of their range, so the shift isn't given as a value.", "The remaining notes are on the crystal's structure and ground state.", "At its size, the gap in r²SCAN+rVV10 is typically 20 to 40% too narrow, by our tests, and can be under half the real one."]}, "run_times": {"this_property": ["r²SCAN+rVV10 single point with electric field gradients (12 atoms, 150 k-points): 66 s on 4 vCPUs (Intel Xeon).", "r²SCAN+rVV10 single point (12 atoms, 150 k-points): 14 s on 16 vCPUs (AMD EPYC).", "Together these used 8.1 vCPU-minutes."]}}